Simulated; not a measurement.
{"formula": "CaAu2Sn3", "space_group": "C2/m", "property": "Bader charges", "method": {"name": "r²SCAN, with Bader's analysis of the density", "program": "our DFT code", "known_error": "In our tests on over 100 crystals, our DFT code's and VASP's mean charges of an element differed by 0.01 e in the median, and by about 0.3 e at most, in perchlorates, where our DFT code's match a calculation with all the electrons."}, "notes": ["Sites are numbered by element in the order of the structure's list, and are given only where an element's atoms differ by 0.05 e or more.", "A Bader charge is not an oxidation state: in a salt it's usually smaller, and in an alloy it also counts how the atoms share the space.", "Our own script averages the atoms' charges, and gives any maximum of the density on a bond between two like atoms of a non-metal or metalloid to those atoms.", "Electrons between the atoms, as in an electride, count as an atom's unless the density has a maximum there.", "The values leave out spin–orbit coupling.", "The remaining notes are on the crystal's structure and ground state.", "r²SCAN puts grey tin, the reference for Sn, about 0.1 eV per atom too far below white tin, the metal (against the real difference in Mehl et al., arXiv:2010.07168). So a metal's formation energy can be about 0.1 eV too high for each Sn atom, as our fit to measured intermetallics also finds, with a wide scatter. That changes its energy above the hull only where elemental Sn is a competing phase."], "values": {"mean_charges_e": {"Ca": 1.43, "Au": -1.09, "Sn": 0.25}, "charges_of_unlike_sites_e": {"Au1": -1.04, "Au2": -1.15, "Sn1": 0.3, "Sn2": 0.09, "Sn3": 0.36}, "mean_basin_volumes_Å3": {"Ca": 14.7, "Au": 27.6, "Sn": 25.6}}, "structure": {"cell": {"a": 16.775, "b": 4.416, "c": 8.656, "beta": 113.9}, "sites": [["Ca", "4i", 0.1186, 0, 0.1252], ["Au", "4i", 0.2041, 0, 0.6615], ["Au", "4i", 0.4913, 0, 0.1544], ["Sn", "4i", 0.0374, 0, 0.6811], ["Sn", "4i", 0.3142, 0, 0.1375], ["Sn", "4i", 0.3407, 0, 0.5553]], "relaxed_in": "r²SCAN", "starting_structure": "a calculated one from the Alexandria database"}, "ground_state": {"method": "r²SCAN", "program": "our DFT code", "energy_above_hull_meV_per_atom": 55, "magnetic_order": "none"}, "run_times": {"this_property": ["Our DFT code, r²SCAN single point with Bader charges (12 atoms, 384 k-points): 24 s on 16 vCPUs (AMD EPYC)."]}}